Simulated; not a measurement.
{"formula": "BaAm(PO4)2", "space_group": "C2/c", "property": "effective masses", "method": {"name": "r²SCAN without spin–orbit coupling or phonons, as the bare bands' conductivity masses, averaged over each edge's carriers at 300 K", "program": "The DFT code and BoltzTraP2 26.3.1"}, "notes": ["A carrier's mass is the harmonic mean over directions.", "The distance to the next band is the least at one k-point, among the states within 0.1 eV of the edge.", "A density-of-states mass is that of one band with both spins which would hold as many carriers.", "The moments are held in their order, which a real crystal may have lost at 300 K. Another order, even of nearly the same energy, can halve or double a heavy mass.", "Values are capped at 50 mₑ. A heavier mass is only rough, and the interpolation's noise can make it far too light.", "In reality an actinide's 5f bands are much changed by spin–orbit coupling and by correlation, which are left out, so the figures for any edge that is made of them are only a rough guide.", "Coordinates of k are in the reciprocal axes of the conventional cell.", "The remaining notes are on the crystal's structure and ground state.", "Nearly all the compounds of Am from which the hull is built are copies of like elements' compounds, so a missing competing phase is likelier than usual.", "A partly filled 5f shell has several states in r²SCAN, and a calculation can end in one that is up to 0.1 eV per atom above the lowest, with another gap and another ranking of the magnetic orders. In our tests against measurement, r²SCAN bound trivalent americium too weakly, by about 0.8 eV for each Am atom, and tetravalent by 0.4. So it can make americium divalent where it really isn't.", "r²SCAN puts the filled 5f levels of americium too high and the empty ones too low, so the real gap may be much wider than r²SCAN's, as it was by 1.5 to 2 eV in our tests of three dioxides.", "r²SCAN can choose the wrong magnetic order, or give one to a crystal that really has none."], "caution": "Some of these results are doubtful; see the notes after them.", "values": {"electron_mass_mₑ": 5.4, "electron_masses_by_direction_mₑ": {"along c": 2.7, "along b": 6.3, "normal to the bc plane": "over 50"}, "electron_density_of_states_mass_mₑ": 5.6, "effective_density_of_conduction_states_at_300_K_per_cm3": 3.3e+20, "conduction_bottom_at": "Γ", "distance_to_the_next_conduction_band_of_its_spin_eV": 0.0, "distance_to_the_conduction_bottom_of_the_other_spin_eV": 2.08, "hole_mass_mₑ": 14, "hole_masses_by_direction_mₑ": {"at 4° from c": 5.6, "at 4° from the normal to the bc plane": 32, "along b": "over 50"}, "hole_density_of_states_mass_mₑ": 8.8, "effective_density_of_valence_states_at_300_K_per_cm3": 6.5e+20, "valence_top_at": "near k = (1, 0.16, 0)", "distance_to_the_next_valence_band_of_its_spin_eV": 0.0, "distance_to_the_valence_top_of_the_other_spin_eV": 0.48}, "structure": {"cell": {"a": 12.8, "b": 5.332, "c": 9.313, "beta": 102.58}, "sites": [["Ba", "4c", 0.25, 0.25, 0], ["Am", "4e", 0, 0.1915, 0.25], ["P", "8f", 0.0892, 0.259, 0.6116], ["O", "8f", 0.0295, 0.1932, 0.9116], ["O", "8f", 0.1157, 0.4866, 0.1879], ["O", "8f", 0.1253, 0.2722, 0.4634], ["O", "8f", 0.1483, 0.0416, 0.7064]], "relaxed_in": "r²SCAN", "starting_structure": "a guess, made by putting other elements into another crystal's structure, with its cell estimated from like compounds, by learned potentials and a fit to DFT's volumes"}, "ground_state": {"method": "r²SCAN", "program": "dft", "energy_above_hull_meV_per_atom": 0, "magnetic_order": "ferromagnetic", "kind_of_order_is_decided_in_this_method": false}, "notes_on_the_results": {"notes": ["Electrons, whose edge lies at Γ: 2.67 mₑ along c, 6.27 along b and 52 normal to the bc plane, with a harmonic mean of 5.42. Their density-of-states mass, that of one band with both spins which would hold as many carriers as all their valleys do, is 5.58 mₑ. At the edge's own wavevector, the next band of its spin lies 0.32 eV higher. Among the states within 0.1 eV of the edge, that vertical distance falls to zero. The other spin's edge lies about 2.08 eV higher.", "Holes, whose edge lies at a point near k = (1, 0.16, 0): 5.63 mₑ at 4° from c, 32.1 at 4° from the normal to the bc plane and 77 along b, with a harmonic mean of 13.5. Their density-of-states mass, that of one band with both spins which would hold as many carriers as all their valleys do, is 8.76 mₑ. At the edge's own wavevector, the next band of its spin lies 0.15 eV lower. Among the states within 0.1 eV of the edge, that vertical distance falls to zero. The other spin's edge lies about 0.48 eV lower.", "HSE06 puts the valence top at zone-boundary point k = (1, 0, 0), so the holes' masses may differ from these.", "The gap of these bands, 0.58 eV, is well under HSE06's, 2.06, so their edges may be other states than the real ones, or have other shapes.", "The remaining notes are on the crystal's structure and ground state.", "The ground state's moments on americium are the spins alone, without the orbital moments that spin–orbit coupling brings. The real moments on americium, and their order, may be quite different, or they may vanish.", "The magnetic order is undecided, since the lowest states are too close to rank with confidence."], "on_the_method": {"known_error": "We have no test on magnets or on bands as narrow as its electrons' and holes', whose masses depend strongly on the functional, and whose real carriers often hop as small polarons."}}, "run_times": {"this_property": ["r²SCAN single point with band energies, 6 runs (24 atoms, 120 k-points, spin-polarised): from 38 s (bands at 57 k-points) to 3.4 min (bands at 320 k-points) on 16 vCPUs, summing to 11 min.", "BoltzTraP2, band interpolation and Boltzmann transport (24 atoms, 11 bands, 382 irreducible k-points): 8 s on 4 vCPUs (AMD EPYC).", "Together these used 3.0 vCPU-hours."]}}